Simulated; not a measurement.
{"formula": "YZnPO", "space_group": "R-3m", "property": "Bader charges", "method": {"name": "r²SCAN, with Bader's analysis of the density", "program": "our DFT code", "known_error": "In our tests on over 100 crystals, our DFT code's and VASP's mean charges of an element differed by 0.01 e in the median, and by about 0.3 e at most, in perchlorates, where our DFT code's match a calculation with all the electrons."}, "notes": ["A Bader charge is not an oxidation state: in a salt it's usually smaller, and in an alloy it also counts how the atoms share the space.", "Our own script averages the atoms' charges, and gives any maximum of the density on a bond between two like atoms of a non-metal or metalloid to those atoms.", "The remaining notes are on the crystal's structure and ground state.", "The gap in r²SCAN is typically 20 to 30% too narrow, by our tests."], "caution": "The crystal's structure or ground state is in some doubt; see the notes after the results.", "values": {"mean_charges_e": {"Y": 2.13, "Zn": 0.65, "P": -1.33, "O": -1.45}, "mean_basin_volumes_Å3": {"Y": 13.5, "Zn": 12.9, "P": 24.4, "O": 14.9}}, "structure": {"cell": {"a": 3.875, "c": 30.299}, "sites": [["Y", "6c", 0, 0, 0.1203], ["Zn", "6c", 0, 0, 0.3037], ["P", "6c", 0, 0, 0.3877], ["O", "6c", 0, 0, 0.1945]], "relaxed_in": "r²SCAN", "starting_structure": "a calculated one from the Materials Project"}, "ground_state": {"method": "r²SCAN", "program": "our DFT code", "energy_above_hull_meV_per_atom": 0, "magnetic_order": "none"}, "notes_on_the_results": {"notes": ["The remaining notes are on the crystal's structure and ground state.", "Learned potentials relaxed some other structures of this formula and put them higher, and DFT didn't calculate them, so one may still be lower."]}, "run_times": {"this_property": ["Our DFT code, r²SCAN single point with Bader charges (8 atoms, 432 k-points): 10 s on 4 vCPUs (AMD EPYC)."]}}